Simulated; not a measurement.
{"formula": "NaBeBO3", "space_group": "P-1", "property": "relaxed structure and formation energy", "method": {"name": "r²SCAN", "program": "dft", "known_error": "On oxides and halides in our tests, it missed measured formation enthalpies by 0.07 eV per atom and volumes by 1% on average. Its competing phases and elements may have used any of our builds. Put on one zero, their energies agreed within 0.13 meV per atom in nine of ten, but about one magnetic run in fifty ended in another state."}, "notes": ["A learned potential took the relaxation's first steps, and DFT finished it. No distortion of lower symmetry was looked for, except any that an order of spins or orbitals brings, so the crystal may be unstable against one.", "The hull is built from a list of measured and predicted phases of these elements, in the same method. Most of those were relaxed by a learned potential and then loosely by DFT, which in a few left the potential's cell as it was.", "A label such as O1 counts that element's sites, in the structure's order.", "The formation energy is relative to bcc Na, hcp Be, α-rhombohedral B and O₂ molecules.", "Our list of phases has no other structure of this formula, so none was compared.", "The gap in r²SCAN is typically 20 to 30% too narrow, by our tests."], "structure": {"cell": {"a": 4.684, "b": 4.795, "c": 6.126, "alpha": 95.76, "beta": 99.69, "gamma": 118.33}, "sites": [["Na", "2i", 0.1912, 0.3957, 0.1334], ["Be", "2i", 0.009, 0.1762, 0.6474], ["B", "2i", 0.3957, 0.8435, 0.7257], ["O", "2i", 0.1529, 0.9164, 0.6295], ["O", "2i", 0.2719, 0.9259, 0.2093], ["O", "2i", 0.2928, 0.5368, 0.7587]], "relaxed_in": "r²SCAN", "before_relaxation": {"source": "a calculated one from the Alexandria database", "space_group": "P-1", "cell": {"a": 4.727, "b": 4.833, "c": 6.323, "alpha": 96.3, "beta": 100.31, "gamma": 118.29}, "sites": [["Na", "2i", 0.1882, 0.3933, 0.1358], ["Be", "2i", 0.0105, 0.1774, 0.6462], ["B", "2i", 0.3978, 0.8453, 0.7219], ["O", "2i", 0.1553, 0.9185, 0.6264], ["O", "2i", 0.2677, 0.9249, 0.2147], ["O", "2i", 0.2938, 0.5409, 0.7572]]}}, "values": {"formation_energy_eV_per_atom": -2.598, "energy_above_hull_meV_per_atom": 31, "cohesive_energy_eV_per_atom": 5.86, "band_gap_eV": 5.43, "gap_is_direct": false, "least_direct_gap_eV": 5.52, "density_g_per_cm3": 2.58, "volume_Å3_per_atom": 9.73, "magnetic_order": "none", "dimensions_of_bonding": 3, "is_polar": false, "nearest_neighbours_Å": {"B–O": 1.36, "Be–O": 1.58, "Na–O": 2.25}, "neighbours": {"Na": "7 O at 2.25 to 2.62 Å [1 more O at 3.22 Å]", "Be": "4 O at 1.58 to 1.68 Å [BeO₄ tetrahedron, angles 92 to 118°]", "B": "3 O (1 at 1.36, 1 at 1.37 and 1 at 1.40 Å)", "O1": "1 B at 1.40 Å, 2 Be at 1.66 and 1.68 Å and 1 Na at 2.43 Å", "O2": "1 B at 1.37 Å, 1 Be at 1.61 Å and 3 Na (1 at 2.37, 1 at 2.48 and 1 at 2.53 Å)", "O3": "1 B at 1.36 Å, 1 Be at 1.58 Å and 3 Na (1 at 2.25, 1 at 2.52 and 1 at 2.62 Å)"}, "shortest_distances_of_other_pairs_Å": {"Be–Be": 2.31, "Na–B": 2.75, "Na–Na": 2.81, "Na–Be": 2.89}, "lowest_mixture_of_other_formulas": [{"formula": "Na2BeB2O5", "space_group": "C2/c", "share_of_atoms": 0.833, "formation_energy_eV_per_atom": -2.558, "structure_is_from": "the Materials Project"}, {"formula": "BeO", "space_group": "P6_3mc", "share_of_atoms": 0.167, "formation_energy_eV_per_atom": -2.978, "structure_is_from": "the Materials Project"}], "energy_above_that_mixture_meV_per_atom": 31}, "notes_on_the_results": {"notes": ["Through its 7 O, Na shares a face with 1 Na, edges with 2 Na, 3 Be and 2 B, and corners with 4 Na, 2 Be and 3 B. Through its 4 O, Be shares edges with 3 Na and 1 Be, and corners with 2 Na and 4 B. Through its 3 O, B shares edges with 2 Na, and corners with 3 Na and 4 Be.", "No moments survive from a start with parallel spins.", "The band gap is indirect, from the zone-boundary point k = (0, 0, 0.5) to Γ. The least direct gap lies at Γ. Here k is in the reciprocal axes of the conventional cell."]}, "run_times": {"relaxation_and_ground_state": ["The learned potential PET-MAD, first guess at the structure, which DFT may not use (12 atoms): 10 s on 4 vCPUs (Intel Xeon).", "r²SCAN single point (12 atoms, 90 k-points, spin-polarised): 22 s on 4 vCPUs (Intel Xeon).", "r²SCAN single point (12 atoms, 336 k-points): 10 s on 16 vCPUs (Intel Xeon).", "r²SCAN relaxation (12 atoms, 90 k-points, 7 steps): 8 s on 16 vCPUs (Intel Xeon).", "r²SCAN single point with band energies (12 atoms, 90 k-points, bands at 293 k-points): 14 s on 16 vCPUs (Intel Xeon).", "r²SCAN single point with band energies (12 atoms, 90 k-points, bands at 14 k-points): 11 s on 4 vCPUs (Intel Xeon).", "Together these used 11 vCPU-minutes."]}}